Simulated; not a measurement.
{"formula": "Ti2Rh9Cu", "space_group": "P4/mmm", "property": "relaxed structure and formation energy", "method": {"name": "r²SCAN", "program": "dft", "known_error": "On alloys and other crystals with few anions or none in our tests, it missed measured formation enthalpies by 0.05 eV per atom and volumes by 1.5% on average. Its competing phases and elements may have used any of our builds. Put on one zero, their energies agreed within 0.13 meV per atom in nine of ten, but about one magnetic run in fifty ended in another state."}, "notes": ["A learned potential took the relaxation's first steps, and DFT finished it. No distortion of lower symmetry was looked for, except any that an order of spins or orbitals brings, so the crystal may be unstable against one.", "The hull is built from a list of measured and predicted phases of these elements, in the same method. Most of those were relaxed by a learned potential and then loosely by DFT, which in a few left the potential's cell as it was.", "In our tests the cohesive energies of 22 transition metals missed by 0.4 eV per atom on average, and a compound carries its elements' errors in proportion.", "The states at the Fermi level are averaged over about 0.1 eV.", "A label such as Rh1 counts that element's sites, in the structure's order.", "The formation energy is relative to ω-Ti (lower in r²SCAN than its usual form), fcc Rh and fcc Cu.", "Our list of phases has no other structure of this formula, so none was compared."], "structure": {"cell": {"a": 3.802, "c": 11.4}, "sites": [["Ti", "2g", 0, 0, 0.3309], ["Rh", "1c", 0.5, 0.5, 0], ["Rh", "2e", 0, 0.5, 0.5], ["Rh", "2h", 0.5, 0.5, 0.3327], ["Rh", "4i", 0, 0.5, 0.1651], ["Cu", "1a", 0, 0, 0]], "relaxed_in": "r²SCAN", "before_relaxation": {"source": "a calculated one from the Alexandria database", "space_group": "P4/mmm", "cell": {"a": 3.843, "c": 11.544}, "sites": [["Ti", "2g", 0, 0, 0.3309], ["Rh", "1c", 0.5, 0.5, 0], ["Rh", "2e", 0, 0.5, 0.5], ["Rh", "2h", 0.5, 0.5, 0.3332], ["Rh", "4i", 0, 0.5, 0.1658], ["Cu", "1a", 0, 0, 0]]}}, "values": {"formation_energy_eV_per_atom": -0.435, "energy_above_hull_meV_per_atom": 22, "cohesive_energy_eV_per_atom": 5.62, "band_gap_eV": 0.0, "states_at_fermi_level_per_eV_per_atom": 0.8, "unenhanced_sommerfeld_coefficient_mJ_per_K2_per_mol_of_atoms": 1.88, "density_g_per_cm3": 10.94, "volume_Å3_per_atom": 13.73, "magnetic_order": "none", "dimensions_of_bonding": 3, "is_polar": false, "nearest_neighbours_Å": {"Rh–Cu": 2.67, "Rh–Rh": 2.67, "Ti–Rh": 2.68}, "neighbours": {"Ti": "12 Rh (4 at 2.68, 4 at 2.69 and 4 at 2.71 Å) [cuboctahedron]", "Rh1": "8 Rh at 2.67 Å and 4 Cu at 2.69 Å [cuboctahedron]", "Rh2": "8 Rh at 2.69 Å and 4 Ti at 2.71 Å [cuboctahedron]", "Rh3": "4 Ti at 2.69 Å and 8 Rh (4 at 2.69 and 4 at 2.70 Å) [cuboctahedron]", "Rh4": "8 Rh (2 at 2.67, 4 at 2.69 and 2 at 2.70 Å), 2 Cu at 2.67 Å and 2 Ti at 2.68 Å [cuboctahedron]", "Cu": "12 Rh (8 at 2.67 and 4 at 2.69 Å) [cuboctahedron]"}, "shortest_distances_of_other_pairs_Å": {"Ti–Cu": 3.77, "Ti–Ti": 3.8, "Cu–Cu": 3.8}, "lowest_mixture_of_other_formulas": [{"formula": "TiRh7", "space_group": "Fm-3m", "share_of_atoms": 0.5, "formation_energy_eV_per_atom": -0.354, "structure_is_from": "Alexandria"}, {"formula": "TiRh3", "space_group": "Pm-3m", "share_of_atoms": 0.417, "formation_energy_eV_per_atom": -0.671, "structure_is_from": "the Materials Project"}, {"formula": "Cu", "share_of_atoms": 0.083}], "energy_above_that_mixture_meV_per_atom": 22}, "notes_on_the_results": {"notes": ["No lower state came from starting with parallel or opposed spins."]}, "run_times": {"relaxation_and_ground_state": ["The learned potential PET-MAD, first guess at the structure, which DFT may not use (12 atoms): 12 s on 4 vCPUs (Intel Xeon).", "r²SCAN single point, 11 runs (12 atoms): from 10 s (243 k-points, light settings) to 27 s (243 k-points, spin-polarised, light settings) on 4 vCPUs, summing to 3.4 min.", "r²SCAN single point (24 atoms, 98 k-points, spin-polarised, light settings): 14 s on 16 vCPUs (AMD EPYC).", "r²SCAN relaxation, 2 runs (12 atoms): 9 s (256 k-points, 5 steps) and 13 s (486 k-points, 4 steps) on 16 vCPUs (AMD EPYC).", "r²SCAN single point with band energies (12 atoms, 256 k-points, bands at 126 k-points): 11 s on 16 vCPUs (AMD EPYC).", "Together these used 27 vCPU-minutes."]}}